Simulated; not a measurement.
{"step": "Al(CH3CH(CH2)CH3)2(acac)* → Al(CH3CH(CH2)CH3)(acac)* + CH3CH(CH2)CH3*", "abbreviations": {"CH3CH(CH2)CH3": "isobutyl, C4H9", "acac": "acetylacetonate, C5H7O2"}, "face": "RuAl(100)", "about": "Part of a network of reactions for the thermal atomic layer deposition of RuAl on itself. The slab was cut from the crystal at rev-vdW-DF2's lattice (a = 2.993 Å), and is 8.8 Å thick, with its lowest 57% of atoms held and Al outermost. In rev-vdW-DF2 it had the lowest surface energy of 8 endings of 5 low-index faces that aren't polar, each in its smallest cell, at chemical potentials midway between those of the film's equilibria with its two neighbouring solids. In rev-vdW-DF2's tests of this slab with Cl, CO and an adatom, a finer k-mesh than the energies' moved an energy of adsorption by up to 0.02 eV (0.9%), a wider cell (where the site was the same) by 0.02 eV (0.9%), and more held layers by 0.02 eV (1.2%), where the percentages are of those energies' mean size.", "method": "Plane-wave PAW DFT in our DFT code. rev-vdW-DF2 made the structures and vibrations, from starts that learned potentials proposed, and r²SCAN+rVV10, optB88-vdW and RPBE are single points on those structures. optB88-vdW is close kin to rev-vdW-DF2, so their agreement shows little, and RPBE has no dispersion, so it binds large fragments too weakly. A star marks what is adsorbed. Each fragment is alone in its cell on a clean face, where a film that grows is crowded and rough. Energies are electronic, with no zero-point energy unless they say so. The slab is Al72Ru54, with its lowest 72 atoms held, in a cell of 1.61 nm² by 30 Å, with a dipole correction. Its k-mesh is 2×2 shifted for structures and 3×3 for energies, which are extrapolated from a Gaussian smearing of 0.2 eV. Each energy had a search for lower electronic states. rev-vdW-DF2's also tested for a magnet, and the other methods have spin only where it found one. Wavenumbers are with the slab held still, so by the reduced mass the stretch of a bond to one of its atoms is too low, by up to about half where that atom is much the lighter. Reactants and products are each at their lowest found, and apart, from runs that aren't among those timed here. Free molecules and solids were relaxed in rev-vdW-DF2 too, in cells and meshes of their own, and each method has one cutoff for them and the slab. Atoms count as bonded within 1.22 times the sum of their covalent radii plus 0.1 Å, and hollows of different stacking aren't told apart.", "search": "The learned potential PET-MAD began 18 scans and 40 guesses with the bonds half made, and refined the lowest, which it also tried at 24 other places. Another learned potential climbed from 32 copies of the lowest tops. DFT tried 3 of the lowest paths, and a lower one may exist. Moves between sites and conformers are taken to be faster than the step. One calculator jumped between all these structures, which is the likely cause of any warning on its trajectory's energy.", "known_errors": ["Against 15 barriers of small molecules on Ru, Rh, Ir and NiAl, derived from measurements (three are those of functionals that match molecular beams, one of them RPBE), the mean absolute error was 0.41 eV (46% of the mean size) in rev-vdW-DF2, 0.50 (55%) in r²SCAN+rVV10, 0.35 (39%) in optB88-vdW and 0.16 (18%) in RPBE. On average rev-vdW-DF2 put the 7 from the gas 0.56 eV (77%) too low, the 5 splittings on the surface 0.29 eV (31%) too low and the 3 recombinations 0.28 eV (22%) too high. In rev-vdW-DF2, 29 differences between them of over 0.2 eV (0.87 on average) were 58% off, and 86% had the right sign. So rev-vdW-DF2 missed our pass mark (0.2 eV and 25%, with differences under 50% off and 85% right in sign). RPBE met it. Trends between faces are barely tested. No measured case had a halogen, a precursor or a large ligand, or was on Mo or a silicide.", "In all 26 whole reactions that were checked against tabulated enthalpies (of metal halides, carbonyls and RuO₄), all four methods put the way from the gaseous precursor to the film too far uphill, by a mean 1.6 to 1.9 eV a molecule (47% to 57% of the mean size). Their spread doesn't show this error, and how it's shared among the steps is unknown.", "A random 162 steps were searched again on PET-MAD alone, about three times as hard and from another seed. In rev-vdW-DF2 its top was over 0.1 eV lower (about 14% of a typical barrier) in 24, and that much higher in 11. Only 10 of the lower ones were converged saddles that lead to the products, and those were at most 0.5 eV lower.", "As a test of the program alone, VASP made r²SCAN+rVV10 single points on the same structures for 1099 steps of smaller fragments without spin. Its barriers differed from our DFT code's by a mean 0.004 eV (0.6% of their mean size), and by at most 0.03."], "outcome": "The top is a saddle that was converged on DFT's forces, with a negative curvature along its mode. DFT relaxations from its two sides gave the structures before and after it. Those could stop at 0.05 eV/Å, so either may be a shelf and no true minimum.", "top_above_the_reactants_eV": {"rev-vdW-DF2": 0.8, "r²SCAN+rVV10": 0.82, "optB88-vdW": 0.82, "RPBE": 0.95, "range": "0.15 eV, 18% of their mean size (0.02 eV without RPBE)"}, "top_above_the_free_molecule_eV": {"rev-vdW-DF2": -2.12, "r²SCAN+rVV10": -2.09, "optB88-vdW": -2.31, "RPBE": 0.25, "range": "2.56 eV, 151% of their mean size (0.22 eV without RPBE)", "signs": "differ, but only by RPBE's"}, "reaction_energy_eV": {"rev-vdW-DF2": -0.13, "r²SCAN+rVV10": -0.06, "optB88-vdW": -0.1, "RPBE": -0.22, "range": "0.16 eV, 125% of their mean size (0.07 eV without RPBE)", "signs": "agree"}, "rates": {"about": "By transition-state theory, at kT/h over the highest in free energy of the top and the two sides, with no tunnelling, diffusion or count of equivalent paths. Where two fragments meet, a constant is per site, and is to be multiplied by both coverages. The adsorbate's atoms vibrate harmonically on a rigid slab, with imaginary modes and those under 50 cm⁻¹ raised to that, which understates the entropy of what is loosely bound.", "°C": [200, 300, 400], "forward": {"rev-vdW-DF2_zero_point_change_to_the_top_eV": 0.0, "rev-vdW-DF2_prefactor_over_the_top_at_300_°C_per_s": "2.6e+12", "log10_rate_constant_per_s": {"rev-vdW-DF2": [3.9, 5.4, 6.5], "r²SCAN+rVV10": [3.7, 5.2, 6.3], "optB88-vdW": [3.6, 5.2, 6.3], "RPBE": [2.2, 4.0, 5.3], "range": [1.7, 1.4, 1.2], "range_without_RPBE": [0.3, 0.2, 0.2]}}, "backward": {"rev-vdW-DF2_zero_point_change_to_the_top_eV": 0.04, "rev-vdW-DF2_prefactor_over_the_top_at_300_°C_per_s": "7.9e+11", "log10_rate_constant_per_s": {"rev-vdW-DF2": [1.6, 3.4, 4.7], "r²SCAN+rVV10": [2.1, 3.8, 5.0], "optB88-vdW": [1.6, 3.4, 4.7], "RPBE": [-1.0, 1.3, 2.8], "range": [3.1, 2.5, 2.2], "range_without_RPBE": [0.5, 0.4, 0.3]}}, "from_the_gas": {"about": "Of an ideal gas that is trapped at every collision, and then either leaves or takes this step, on 15 sites a nm².", "collisions_per_site_and_s_at_10_Pa": [5200.0, 4700.0, 4400.0], "log10_chance_per_collision": {"rev-vdW-DF2": [0.0, 0.0, 0.0], "r²SCAN+rVV10": [0.0, 0.0, 0.0], "optB88-vdW": [0.0, 0.0, 0.0], "RPBE": [-11.5, -11.0, -10.6], "range": [11.5, 11.0, 10.6], "range_without_RPBE": [0.0, 0.0, 0.0]}}}, "in_rev-vdW-DF2": {"apart": {"Al(CH3CH(CH2)CH3)2(acac)*": "C to 1 Al (×2); O to 1 Al (×2)", "Al(CH3CH(CH2)CH3)(acac)*": "Al to 3 Al and 1 Ru; C to 1 Al; O to 1 Al (×2)", "CH3CH(CH2)CH3*": "C to 1 Al"}, "along_the_path": {"before": {"eV_against_the_top_on_the_structures_mesh": -0.79, "parting_Al1–C2_Å": 2.0, "bonded": "C to 1 Al (×2); O to 1 Al (×2)"}, "top": {"eV_against_the_top_on_the_structures_mesh": 0.0, "parting_Al1–C2_Å": 2.18, "bonded": "Al to 2 Al; C to 1 Al (×2); H to 1 Al; O to 1 Al (×2)"}, "after": {"eV_against_the_top_on_the_structures_mesh": -0.73, "parting_Al1–C2_Å": 3.5, "bonded": "Al to 3 Al and 1 Ru; C to 1 Al (×2); O to 1 Al (×2)"}}, "at_the_top": {"bonds_to_the_slab_Å": {"Al1–Al(s)": [2.95, 3.03], "C2–Al(s)": [2.4], "H3–Al(s)": [1.95], "O33–Al(s)": [1.93], "C36–Al(s)": [2.21], "O41–Al(s)": [1.82]}, "own_bonds_Å": {"Al1–C2": 2.18, "C2–C5": 1.55, "C5–C7": 1.53, "C5–C11": 1.53, "Al1–C15": 2.0, "C15–C18": 1.55, "C18–C20": 1.53, "C18–C24": 1.53, "C28–C32": 1.5, "Al1–O33": 1.88, "C32–O33": 1.41, "C32–C34": 1.37, "C34–C36": 1.46, "C36–C37": 1.52, "Al1–O41": 1.97, "C36–O41": 1.48}, "bader_charge_e": -2.0, "bader_charges_e": {"Al1": 2.23, "C2": -0.71, "C5": 0.07, "C7": 0.03, "C11": 0.01, "C15": -0.62, "C18": 0.08, "C20": 0.01, "C24": 0.03, "C28": 0.03, "C32": 0.32, "O33": -1.44, "C34": -0.07, "C36": -0.05, "C37": 0.04, "O41": -1.43}, "work_function_eV": {"clean": 3.39, "with_it": 3.51}, "largest_move_of_a_slab_atom_Å": 0.24, "wavenumbers_cm-1": "37i 32 36 48 60 83 89 93 106 120 141 151 175 176 197 199 219 234 239 241 250 259 265 272 286 309 321 329 366 375 387 395 408 418 430 447 509 519 525 563 572 629 680 698 746 795 803 831 852 891 894 915 928 930 934 935 969 987 1004 1006 1010 1034 1045 1052 1138 1141 1143 1159 1162 1173 1186 1190 1280 1285 1300 1301 1303 1340 1341 1343 1353 1360 1364 1395 1405 1410 1422 1424 1426 1430 1432 1434 1440 1445 1446 1449 1454 1573 2674 2821 2846 2893 2899 2901 2902 2911 2917 2922 2933 2951 2952 2962 2964 2970 2978 2981 2981 2984 2990 2993 3016 3023 3049", "structure_Å": "Al1 0.00 0.00 2.39; C2 -0.27 -2.16 2.56; H3 -0.81 -2.94 1.96; H4 -1.07 -2.02 3.31; C5 0.91 -2.92 3.22; H6 1.76 -2.91 2.50; C7 1.40 -2.28 4.52; H8 1.68 -1.22 4.39; H9 0.62 -2.32 5.30; H10 2.28 -2.81 4.90; C11 0.54 -4.39 3.50; H12 -0.29 -4.44 4.22; H13 0.21 -4.90 2.58; H14 1.39 -4.95 3.92; C15 -0.84 0.41 4.16; H16 -0.53 -0.36 4.88; H17 -0.46 1.37 4.56; C18 -2.38 0.46 4.15; H19 -2.77 -0.36 3.51; C20 -2.90 1.78 3.56; H21 -2.58 2.63 4.19; H22 -2.51 1.96 2.55; H23 -4.00 1.79 3.52; C24 -2.96 0.25 5.55; H25 -2.61 1.04 6.24; H26 -4.07 0.28 5.54; H27 -2.65 -0.72 5.96; C28 3.94 0.33 3.13; H29 3.67 -0.20 4.06; H30 4.67 1.11 3.38; H31 4.42 -0.42 2.47; C32 2.72 0.91 2.48; O33 1.84 -0.08 2.00; C34 2.35 2.22 2.57; H35 3.08 2.88 3.05; C36 1.13 2.87 2.12; C37 0.57 3.91 3.08; H38 1.34 4.67 3.31; H39 -0.29 4.42 2.63; H40 0.23 3.45 4.03; O41 0.07 1.88 1.81; Al(s) -0.36 1.88 0.04; Al(s) 1.81 -0.27 0.08; Al(s) -0.35 -2.32 0.17; Al(s) 1.67 3.82 0.19"}}, "notes": ["Whatever has over nine atoms other than H is in a wider cell than the rest. Each energy is taken against its own cell's clean slab.", "No barrier was sought between the gas and its adsorbed state."], "run_times": ["a search for a fragment's poses with the learned potential PET-MAD (167 atoms): 2,037 s on 16 vCPUs (AMD EPYC).", "a search for a step's saddles with the learned potential PET-MAD (167 atoms): 4,213 s on 16 vCPUs (AMD EPYC).", "rev-vdW-DF2 search for a saddle and its ends in our DFT code, with the learned potential PET-MAD choosing the steps, 2 runs (167 atoms): 1,419 to 1,911 s each on 16 vCPUs (AMD EPYC).", "rev-vdW-DF2 relaxation of a slab in our DFT code (126 atoms): 84 s on 16 vCPUs (AMD EPYC).", "rev-vdW-DF2 single point on a slab in our DFT code, with a search for lower electronic states, 3 runs (126 to 167 atoms): 59 to 556 s each on 16 vCPUs (AMD EPYC).", "r²SCAN+rVV10 single point on a slab in our DFT code, with a search for lower electronic states, 2 runs (126 to 167 atoms): 273 to 302 s each on 16 vCPUs (AMD EPYC).", "optB88-vdW single point on a slab in our DFT code, with a search for lower electronic states, 2 runs (126 to 167 atoms): 100 to 112 s each on 16 vCPUs (AMD EPYC).", "RPBE single point on a slab in our DFT code, with a search for lower electronic states, 2 runs (126 to 167 atoms): 68 to 76 s each on 16 vCPUs (AMD EPYC).", "searches for saddles and their ends with a learned potential, and not DFT (167 atoms): 32 s on one shared H100.", "rev-vdW-DF2 force constants of an adsorbate by finite differences in our DFT code, 7 runs (167 atoms): 1,206 to 1,567 s each on 16 vCPUs (AMD EPYC, Intel Xeon)."]}